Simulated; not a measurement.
{"formula": "Ba2Nb2O7", "space_group": "Cmc2_1", "property": "point defect", "of": {"defect": "N on O's site", "site": ["O", "4a", 0, 0.1527, 0.9833]}, "method": {"name": "r²SCAN supercell at one k-point, searched from several starting structures in PBEsol, relaxed in VASP, given its energies by single points in our DFT code, corrected for its size, and set against HSE06's band edges", "program": "VASP 6.6.1 for the supercells' structures, with our DFT code for their energies, our DFT code for the band edges and the permittivity, and pydefect 0.10.1 for the correction", "known_error": "Twenty-four acceptors' levels were 0.26 eV from measured ones on average, and mostly too deep; formation energies were 0.5 eV off for Schottky and Frenkel pairs, nearly all in halides, and a like calculation of neutral oxygen vacancies was 0.8 eV off. All those tests but the oxygen vacancies' had VASP's energies for the supercells, and not our DFT code's. The cells weren't relaxed again in our DFT code, which would usually change the energies only slightly. A capture's relaxation and emission peak are more sensitive to that."}, "notes": ["The remaining notes are on the crystal's structure and ground state.", "In a wide-gap oxide of Ti, V, Nb, Ta, Mo or W, the gap in r²SCAN is typically 0 to 15% below the measured edge of absorption, by our tests."], "caution": "Some of these results are doubtful; see the notes after them.", "structure": {"cell": {"a": 4.018, "b": 27.277, "c": 6.019}, "sites": [["Ba", "4a", 0, 0.0514, 0], ["Ba", "4a", 0, 0.2008, 0.4276], ["Nb", "4a", 0, 0.3364, 0.451], ["Nb", "4a", 0, 0.4389, 0.9934], ["O", "4a", 0, 0.0531, 0.5242], ["O", "4a", 0, 0.1527, 0.9833], ["O", "4a", 0, 0.2873, 0.6632], ["O", "4a", 0, 0.2968, 0.2116], ["O", "4a", 0, 0.3906, 0.7828], ["O", "4a", 0, 0.403, 0.2788], ["O", "4a", 0, 0.4941, 0.7899]], "relaxed_in": "r²SCAN", "starting_structure": "a guess, made by putting other elements into another crystal's structure, and relaxing or resizing it with learned potentials"}, "values": {"host_band_gap_eV": 4.26, "stable_charges": null, "transition_levels": [{"charges": "+3/+2", "above_valence_band_eV": null, "below_conduction_band_eV": null}, {"charges": "+2/+1", "above_valence_band_eV": null, "below_conduction_band_eV": null}, {"charges": "+1/0", "above_valence_band_eV": null, "below_conduction_band_eV": null}, {"charges": "0/-1", "above_valence_band_eV": 1.95, "below_conduction_band_eV": 2.31}], "formation_energy_with_fermi_level_at_valence_band_top_eV": {"+3": null, "+2": null, "+1": null, "0": 2.4, "-1": 4.35}, "formation_energy_with_fermi_level_in_mid_gap_eV": 2.22, "growth_for_these_energies": {"favours_the_defect": "most", "chemical_potentials_from_elements_at_0_K_eV": {"N": -1.03, "O": -3.57}, "in_equilibrium_with": ["the phases into which the crystal would decompose, in its place", "N₂ gas at 1000 K and 1 bar", "solid BaNb₂O₆ from the Materials Project", "solid Ba₅Nb₄O₁₅ from the Materials Project", "solid NbN from the Materials Project"]}, "unpaired_electrons": {"+3": null, "+2": null, "+1": 0, "0": 1, "-1": 0}, "capture_of_a_carrier": {"charge_before": 0, "captures": "electron", "zero_phonon_line_eV": 2.31, "relaxation_energy_eV": 1.35, "mean_phonon_energy_meV": 52, "huang_rhys_factor": 25.8, "classical_barrier_to_nonradiative_capture_eV": 0.17, "emission_peak_if_radiative_eV": 0.96, "emission_width_at_300_K_eV": 0.71}}, "ground_state": {"method": "r²SCAN", "program": "our DFT code", "energy_above_hull_meV_per_atom": 10, "magnetic_order": "none"}, "notes_on_the_results": {"notes": ["Charges from +3 to −1 were calculated, in a supercell of 88 atoms whose images lie 10.0 Å apart. There, at one mean-value k-point, away from Γ, VASP relaxed 20 defect structures with PBEsol, and then, with r²SCAN, the best at each charge that the defect held. A relaxation stops, often at its first step in the second functional, once it is predicted to gain under 4 meV more in the first or 8 meV in the second, and that gain is counted. One that runs out of steps may have up to 50 meV left. The size correction (after Kumagai and Oba) uses a static permittivity of 25 to 195 by axis. Of three sites it is on the one that is lowest at a charge of −1, by 0.12 and 0.40 eV in PBEsol. Its other charges were started only there, and on another site its levels may differ. Of the seven sites that O has, only three were calculated.", "Aligned by the mean electrostatic potential, HSE06's valence-band top lies 0.73 eV below r²SCAN's, and its conduction-band bottom 0.30 eV above r²SCAN's, whose gap is 3.23 eV with the supercell's settings. Unless it is said below, a deep level stays put while those edges move, so its depth changes by that edge's shift.", "The formation energies and levels are from single points in our DFT code with r²SCAN, at the same k-point, on the structures that VASP relaxed: the perfect cell's and the defect's at charges of +3, +2, +1, 0 and −1. The elements' energies are our DFT code's too, as the chemical potentials are. The structures, the spins, the orbitals that decide which states count and the relaxation that follows a capture are VASP's. So are r²SCAN's own gap and band edges above, and the energy by which the perfect crystal traps a carrier, which therefore compares only roughly with the energies here.", "At a charge of −1, it has 2 Nb at 1.97 Å and 2 Ba at 2.77 to 2.97 Å, where O had 2 Nb at 2.04 Å and 2 Ba at 2.77 to 2.98 Å. At a charge of 0, with one unpaired electron and 61% of the atoms' spin on one N, it has 2 Nb at 2.09 Å and 2 Ba at 2.85 to 3.14 Å, where O had 2 Nb at 2.04 Å and 2 Ba at 2.77 to 2.98 Å. At a charge of +2, with one unpaired electron and 83% of the atoms' spin on one N and one O, it has 1 O at 1.36 Å, 1 Nb at 2.14 Å and 1 Ba at 2.90 Å, where O had 2 Nb at 2.04 Å and 2 Ba at 2.77 to 2.98 Å (of which 1 Ba is now 3.29 Å away and 1 Nb is now 2.27 Å away), and one O atom has moved 1.4 Å towards the defect's site. At a charge of +3, with two unpaired electrons and 83% of the atoms' spin on one N and one O, it has 1 O at 1.27 Å and 1 Ba at 2.84 Å, where O had 2 Nb at 2.04 Å and 2 Ba at 2.77 to 2.98 Å (of which 1 Ba is now 3.70 Å away and 2 Nb are now 2.28 to 2.36 Å away), and lies 0.5 Å off the site, and one O atom has moved 1.4 Å towards the defect's site.", "These energies put the crystal 10 meV per atom above its competing phases of other formulas, which is within the functional's error, so it is taken as level with them, which narrows the chemical potentials' range or fixes them.", "At a charge of 0 the defect can capture an electron from the conduction-band bottom, which frees 2.31 eV. The atoms then move, by 4.1 amu^½ Å in mass-weighted distance, and give 1.35 eV to phonons, so the emission peaks at 0.96 eV. Of that relaxation, 0.35 eV is the correction for the cell's size, mostly for the ions' polarisation beyond it. The motion and its forces are only those within the cell. By the forces that set off that motion, the phonons' mean energy is 52 meV, and so the Huang–Rhys factor is 26. That makes the band 0.63 eV wide at half its height in the cold, and 0.71 eV at 300 K. The two states' parabolas cross 0.17 eV up, which is the classical barrier to capture without light. Any error in HSE06's gap passes into these energies. Stiff modes rule the phonons' mean energy, so the Huang–Rhys factor is a lower bound. The electron is taken from its band's edge, though by this method it first traps itself in this crystal, by 0.32 eV, which would lower the zero-phonon line by as much. In our tests in GaN, this method's emission peaks were 0.15 to 0.9 eV too low.", "The closed shell at a charge of +1 came out unstable beside a stable open one, from whose structure it wasn't started. So a lower form or spin of it may have been missed, and its energy and levels aren't settled.", "These numbers aren't settled, and are only for information. With the Fermi level at the valence-band top, the formation energy came out at 1.24 eV at a charge of +1.", "N₂ and O₂ are taken as no richer than at 1000 K and 1 bar, and all else is at 0 K. With the Fermi level near enough to the valence-band top its energy is below zero, so it would form until it had pushed the Fermi level back.", "Its structure at a charge of +1 isn't described here, and may differ by bonds that are broken or made. No charge more positive than +3 was calculated, though it may reach one, so a level may be missing, and the formation energy too high. Each charge's spin was chosen at a k-point that splits degenerate levels, and in PBEsol unless another came close there, so a higher one may be the true one. Only the nearest neighbours are listed, so longer bonds may be left out. In such a compound of Nb, HSE06's gap may be too wide as well as too narrow, and the levels' depths err with it. The edges' error also passes into the formation energies of charged states, and of those with a shallow or localised carrier.", "With two or more holes, this defect may have a lower structure than the search found, since the atoms around it can then bond or move in more ways than were tried. So the values that this is likeliest to change aren't given, and the others are for the structures that were found."]}, "run_times": {"this_property": ["Our DFT code, r²SCAN single point (22 atoms, 40 k-points): 19 s on 4 vCPUs (AMD EPYC).", "Our DFT code, HSE06 single point (22 atoms, 36 k-points): 82 s on 16 vCPUs (AMD EPYC).", "Our DFT code, r²SCAN single point with band energies (22 atoms, 100 k-points, bands at 4 k-points): 35 s on 4 vCPUs (AMD EPYC).", "Our DFT code, r²SCAN DFPT Γ-point phonons, permittivity and Born charges with their ground state (22 atoms, 40 k-points, further k-points of its own for the field's response): 1.8 min on 16 vCPUs (AMD EPYC).", "Our DFT code, r²SCAN DFPT Γ-point phonons with their ground state (22 atoms, 120 k-points): 3.3 min on 16 vCPUs (AMD EPYC).", "pydefect, finite-size charge corrections, 23 runs: 2 to 4 s each on 4 vCPUs, summing to 66 s.", "Our DFT code, r²SCAN single point, 6 runs (88 atoms, 1 k-point): from 61 s to 3.5 min (spin-polarised, charged cell) on 4 vCPUs (Intel Xeon), summing to 15 min.", "Its runs, timed or not, include those on the perfect crystal, and any on an element, but not those behind its hull of competing phases."]}}